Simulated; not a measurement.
{"formula": "CrFe2Ir", "space_group": "I4/mmm", "property": "Bader charges", "method": {"name": "r²SCAN, with Bader's analysis of the density", "program": "our DFT code", "known_error": "In our tests on over 100 crystals, our DFT code's and VASP's mean charges of an element differed by 0.01 e in the median, and by about 0.3 e at most, in perchlorates, where our DFT code's match a calculation with all the electrons."}, "notes": ["A Bader charge is not an oxidation state: in a salt it's usually smaller, and in an alloy it also counts how the atoms share the space.", "Our own script averages the atoms' charges, and gives any maximum of the density on a bond between two like atoms of a non-metal or metalloid to those atoms.", "Electrons between the atoms, as in an electride, count as an atom's unless the density has a maximum there.", "The values leave out spin–orbit coupling.", "The remaining notes are on the crystal's structure and ground state.", "r²SCAN puts the magnetic metals Cr, Fe and Co too low in energy beside many of their compounds, so one that has been made can seem unstable, most of all where that element is among its competing phases.", "r²SCAN can give a metal moments that are too large, or that the real one lacks, and can choose the wrong order."], "values": {"mean_charges_e": {"Cr": 0.79, "Fe": 0.3, "Ir": -1.38}, "mean_basin_volumes_Å3": {"Cr": 10.3, "Fe": 11.2, "Ir": 19.4}}, "structure": {"cell": {"a": 3.732, "c": 7.475}, "sites": [["Cr", "2a", 0, 0, 0], ["Fe", "4d", 0, 0.5, 0.25], ["Ir", "2b", 0, 0, 0.5]], "relaxed_in": "r²SCAN", "starting_structure": "a calculated one from the Alexandria database"}, "ground_state": {"method": "r²SCAN", "program": "our DFT code", "energy_above_hull_meV_per_atom": 71, "magnetic_order": "ferrimagnetic"}, "run_times": {"this_property": ["Our DFT code, r²SCAN single point with Bader charges (4 atoms, 3,888 k-points, spin-polarised): 89 s on 4 vCPUs (Intel Xeon)."]}}